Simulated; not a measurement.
{"formula": "PdPtAu2Sn6", "space_group": "P2_1/c", "property": "Bader charges", "method": {"name": "r²SCAN, with Bader's analysis of the density", "program": "our DFT code", "known_error": "In our tests on over 100 crystals, our DFT code's and VASP's mean charges of an element differed by 0.01 e in the median, and by about 0.3 e at most, in perchlorates, where our DFT code's match a calculation with all the electrons."}, "notes": ["Sites are numbered by element in the order of the structure's list, and are given only where an element's atoms differ by 0.05 e or more.", "A Bader charge is not an oxidation state: in a salt it's usually smaller, and in an alloy it also counts how the atoms share the space.", "Our own script averages the atoms' charges, and gives any maximum of the density on a bond between two like atoms of a non-metal or metalloid to those atoms.", "Electrons between the atoms, as in an electride, count as an atom's unless the density has a maximum there.", "The values leave out spin–orbit coupling."], "values": {"mean_charges_e": {"Pd": -0.68, "Pt": -1.15, "Au": -0.8, "Sn": 0.57}, "charges_of_unlike_sites_e": {"Sn1": 0.59, "Sn2": 0.54, "Sn3": 0.58}, "mean_basin_volumes_Å3": {"Pd": 20.3, "Pt": 24.1, "Au": 24.4, "Sn": 22.5}}, "structure": {"cell": {"a": 7.185, "b": 6.586, "c": 11.982, "beta": 126.44}, "sites": [["Pd", "2a", 0, 0, 0], ["Pt", "2d", 0.5, 0, 0.5], ["Au", "4e", 0.2056, 0.1637, 0.7291], ["Sn", "4e", 0.092, 0.1663, 0.411], ["Sn", "4e", 0.2534, 0.6519, 0.416], ["Sn", "4e", 0.4137, 0.5369, 0.7507]], "relaxed_in": "r²SCAN", "starting_structure": "a calculated one from the Alexandria database"}, "ground_state": {"method": "r²SCAN", "program": "our DFT code", "energy_above_hull_meV_per_atom": 59, "magnetic_order": "none"}, "run_times": {"this_property": ["Our DFT code, r²SCAN single point with Bader charges (20 atoms, 200 k-points): 56 s on 16 vCPUs (Intel Xeon)."]}}